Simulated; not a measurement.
{"material": "amorphous Hf₃₇Ti₂₉Si₁₇Y₁₇ oxide", "family": "amorphous high-κ oxides", "design": {"base": "Hf", "second": "Si", "second_percent": 17, "third": "Y", "third_percent": 17, "fourth": "Ti", "fourth_percent": 29, "nitrogen": 0}, "nominal_atomic_percent": {"Hf": 12.69, "O": 65.69, "Si": 5.83, "Ti": 9.95, "Y": 5.83}, "method": "One cell of this glass, which learned potentials quenched from the melt and DFT then relaxed. One cell's values scatter about the glass's. Springs kept the hot anions from pairing. So fast a quench leaves more disorder than a real glass has, and the composition may really crystallise or unmix. VASP then calculated the cells in r²SCAN+rVV10 at one k-point, without spin. A cell counts as relaxed if no force is over 0.15 eV/Å. A learned potential proposes how the ions follow a strain or a field, and directions in which it slides are pinned. That can leave one cell's modulus a fifth too high. The moduli are Voigt's averages, an upper bound. Neighbours are counted within 1.32 times the cation's usual distance to its three nearest anions, and their means are over the cations. The mean bond length averages each kind of bond's median. The formation energy is from the elements' crystals and molecules, whose runs had their own cutoff and k-meshes, with no correction. The electrons' responses are plain r²SCAN's. The spectrum is of independent electrons on a finer mesh, with the empty bands raised by HSE06's shift. Tauc's line is fitted where α is 30,000 to 200,000 per cm, and no gap is given where it ends well below the cells' lowest transitions. The index is at 633 nm, from ε∞ in a finite field, with that spectrum's dispersion.", "check_against_measurements": {"summary": "Against measurements on dense films and bulk glasses of oxides and oxynitrides, this method's mean error, and its root-mean-square error in a change, were: density 1% low and 5% (45 cases); Young's modulus 18% low and 21% (29 cases); index 1% high and 3% (34 cases); dielectric constant κ 3% low and 37% (76 cases); Tauc gap 13% low and 23% (31 cases, and 1 with no value). Over amorphous materials of all sorts, they were 1% high and 2% for 50 bond lengths, and 1% high and 13% for 53 coordination numbers. No formation energy or thermal conductivity was compared.", "properties": {"density": {"bar": "met", "least_change_taken_as_resolved": "12%"}, "Young's modulus": {"bar": "missed, with an error in a change of 21% (23% among films), against a bar of 11% and 64% for predicting no change", "least_change_taken_as_resolved": "26%"}, "refractive index": {"bar": "missed, with an error in a change of 4.1% among films, against a bar of 3.5% and 19% for predicting no change", "least_change_taken_as_resolved": "7%"}, "dielectric constant κ": {"bar": "missed, with an error in a change of 37% (45% among films), against a bar of 15% and 90% for predicting no change", "least_change_taken_as_resolved": "57%"}, "Tauc gap": {"bar": "missed, with an error in a change of 23%, against a bar of 9% and 39% for predicting no change", "least_change_taken_as_resolved": "26%"}, "mean bond length": {"bar": "missed, with an error in a change of 2.7% among films, against a bar of 2% and 22% for predicting no change", "least_change_taken_as_resolved": "4%"}, "mean coordination number": {"bar": "missed, with an error in a change of 13% (15% among films), against a bar of 10% and 69% for predicting no change", "least_change_taken_as_resolved": "17%"}}}, "atoms_in_the_cell": {"Hf": 13, "O": 67, "Si": 6, "Ti": 10, "Y": 6}, "density_g_per_cm3": 5.863, "youngs_modulus_gpa": 114.459, "mean_coordination": 5.571, "mean_bond_length_angstrom": 2.029, "formation_energy_ev_per_atom": -3.497, "static_dielectric_constant": 15.733, "refractive_index": 2.028, "tauc_gap_ev": 4.467, "bulk_modulus_gpa": 92.097, "shear_modulus_gpa": 44.266, "electronic_dielectric_constant": 3.972, "hse06_gap_between_levels_at_gamma_ev": 4.098, "failures": [], "structure_from_the_learned_potential": {"cubic_cell_side_angstrom": 10.893, "positions_angstrom": {"Hf": [[9.165, 2.279, 7.162], [4.711, 7.454, 5.918], [10.576, 10.002, 1.768], [6.088, 9.925, 3.932], [7.215, 9.784, 7.464], [9.783, 6.919, 6.807], [0.583, 2.072, 10.276], [3.904, 0.257, 9.365], [6.924, 5.032, 6.298], [3.798, 3.855, 6.413], [4.155, 0.022, 6.21], [2.563, 0.379, 3.448], [6.135, 2.119, 7.964]], "O": [[3.962, 3.624, 1.874], [2.028, 5.211, 1.6], [9.967, 6.721, 9.039], [6.514, 2.706, 3.106], [7.738, 9.915, 5.15], [4.221, 1.983, 6.955], [0.676, 9.187, 8.468], [2.311, 0.579, 5.53], [7.881, 2.877, 8.897], [3.626, 4.847, 10.412], [6.032, 7.778, 4.23], [3.015, 10.06, 7.657], [6.903, 10.637, 2.284], [2.09, 4.388, 5.269], [1.845, 6.743, 9.438], [5.428, 0.103, 8.015], [4.915, 2.004, 9.647], [6.129, 6.752, 7.188], [10.58, 5.692, 4.963], [7.441, 7.033, 2.006], [7.573, 4.908, 4.359], [9.808, 0.018, 3.499], [5.243, 5.931, 2.344], [2.91, 7.735, 1.338], [0.084, 0.631, 0.591], [7.319, 3.021, 6.388], [5.303, 8.695, 2.11], [9.065, 2.741, 3.858], [8.73, 7.44, 5.12], [10.396, 6.065, 0.889], [5.528, 9.297, 6.277], [2.982, 7.278, 4.673], [3.349, 9.171, 10.01], [3.516, 7.457, 7.574], [0.627, 4.366, 9.418], [7.437, 1.426, 0.288], [7.777, 0.768, 7.44], [10.117, 0.808, 5.983], [2.112, 2.793, 0.38], [10.442, 1.57, 8.532], [4.021, 9.962, 4.356], [0.707, 5.722, 7.159], [8.942, 8.705, 7.46], [2.861, 10.575, 1.506], [8.662, 5.356, 7.11], [9.563, 8.533, 3.026], [8.236, 4.421, 1.987], [10.707, 3.307, 6.166], [1.317, 9.646, 3.298], [8.149, 5.198, 10.373], [0.183, 8.528, 5.585], [9.833, 3.304, 10.827], [6.289, 3.849, 0.337], [7.448, 9.652, 9.497], [4.786, 5.423, 5.437], [4.326, 3.156, 4.542], [5.786, 0.905, 5.014], [4.432, 1.19, 2.887], [1.069, 1.715, 3.438], [5.911, 6.684, 10.571], [2.068, 1.065, 9.166], [8.891, 9.749, 0.676], [2.85, 4.712, 7.942], [0.4, 8.533, 0.536], [5.474, 4.172, 7.682], [0.76, 6.999, 2.969], [5.175, 10.636, 0.134]], "Si": [[7.841, 3.66, 3.346], [5.981, 7.315, 2.67], [1.538, 5.386, 8.579], [5.3, 2.043, 3.962], [0.583, 4.671, 5.802], [2.914, 4.135, 0.733]], "Ti": [[1.277, 6.983, 1.192], [2.343, 8.444, 8.663], [9.347, 9.151, 4.7], [9.971, 5.293, 10.26], [8.018, 3.185, 10.672], [3.874, 9.262, 0.972], [1.416, 8.091, 4.26], [6.746, 5.608, 0.745], [7.223, 10.506, 0.441], [10.366, 1.537, 4.268]], "Y": [[5.243, 2.042, 0.941], [3.493, 5.1, 3.434], [9.312, 6.318, 3.139], [9.645, 8.78, 9.663], [0.965, 0.226, 7.354], [4.705, 5.919, 8.959]]}}, "structure_relaxed_by_dft": {"cubic_cell_side_angstrom": 10.9, "positions_angstrom": {"Hf": [[9.172, 2.304, 7.139], [4.696, 7.467, 5.925], [10.582, 9.976, 1.764], [6.072, 9.939, 3.924], [7.204, 9.805, 7.455], [9.802, 6.947, 6.832], [0.565, 2.048, 10.265], [3.914, 0.28, 9.363], [6.922, 5.052, 6.306], [3.81, 3.866, 6.434], [4.155, 0.034, 6.214], [2.569, 0.356, 3.446], [6.152, 2.12, 7.962]], "O": [[3.953, 3.591, 1.879], [2.039, 5.207, 1.577], [9.978, 6.748, 9.043], [6.535, 2.692, 3.122], [7.724, 9.908, 5.149], [4.223, 1.984, 6.976], [0.672, 9.194, 8.458], [2.321, 0.593, 5.521], [7.891, 2.893, 8.883], [3.66, 4.831, 10.422], [6.015, 7.791, 4.241], [3.012, 10.079, 7.665], [6.88, 10.67, 2.272], [2.1, 4.396, 5.292], [1.86, 6.765, 9.476], [5.434, 0.108, 8.016], [4.944, 2.009, 9.662], [6.121, 6.773, 7.201], [10.605, 5.717, 4.979], [7.44, 7.005, 2.034], [7.56, 4.918, 4.365], [9.75, 10.892, 3.449], [5.219, 5.931, 2.37], [2.924, 7.745, 1.318], [0.074, 0.586, 0.559], [7.319, 3.036, 6.384], [5.32, 8.695, 2.107], [9.079, 2.773, 3.93], [8.707, 7.423, 5.125], [10.401, 6.06, 0.881], [5.516, 9.31, 6.28], [2.962, 7.298, 4.686], [3.352, 9.2, 10.01], [3.512, 7.473, 7.591], [0.617, 4.388, 9.399], [7.467, 1.41, 0.259], [7.783, 0.776, 7.422], [10.151, 0.861, 5.947], [2.083, 2.799, 0.355], [10.42, 1.549, 8.528], [4.014, 9.959, 4.362], [0.742, 5.808, 7.171], [8.935, 8.722, 7.463], [2.87, 10.569, 1.505], [8.666, 5.383, 7.109], [9.597, 8.492, 3.026], [8.271, 4.402, 2.002], [10.745, 3.386, 6.319], [1.303, 9.64, 3.31], [8.156, 5.196, 10.382], [0.148, 8.519, 5.591], [9.843, 3.3, 10.824], [6.321, 3.838, 0.371], [7.447, 9.677, 9.494], [4.782, 5.441, 5.456], [4.348, 3.171, 4.564], [5.788, 0.899, 5.037], [4.443, 1.184, 2.916], [1.053, 1.67, 3.4], [5.921, 6.695, 10.602], [2.06, 1.073, 9.159], [8.884, 9.732, 0.69], [2.861, 4.736, 7.957], [0.396, 8.516, 0.53], [5.49, 4.178, 7.688], [0.793, 6.964, 2.949], [5.174, 10.649, 0.12]], "Si": [[7.849, 3.661, 3.367], [5.973, 7.305, 2.684], [1.551, 5.42, 8.595], [5.313, 2.047, 3.986], [0.605, 4.715, 5.847], [2.921, 4.116, 0.722]], "Ti": [[1.3, 6.978, 1.165], [2.347, 8.471, 8.665], [9.317, 9.106, 4.699], [9.98, 5.306, 10.255], [8.033, 3.171, 10.662], [3.894, 9.269, 0.954], [1.38, 8.067, 4.255], [6.777, 5.606, 0.75], [7.229, 10.502, 0.432], [10.345, 1.486, 4.204]], "Y": [[5.271, 2.028, 0.961], [3.481, 5.085, 3.441], [9.345, 6.282, 3.139], [9.65, 8.82, 9.663], [0.963, 0.239, 7.346], [4.723, 5.929, 8.974]]}}, "run_times": ["melt and quench on the learned potential PET-MAD-S 1.6 (with VASP's single points, to correct its pressure), 6 runs (99 to 102 atoms): 5,572 to 12,157 s each on 4 vCPUs (AMD EPYC).", "r²SCAN+rVV10 relaxation in VASP, 6 runs (99 to 102 atoms): 360 to 5,003 s each on 16 vCPUs (AMD EPYC).", "r²SCAN response to a field in VASP, 4 runs (102 atoms): 1,474 to 2,103 s each on 16 vCPUs (AMD EPYC).", "r²SCAN+rVV10 force constants in VASP, 4 runs (102 atoms): 378 to 915 s each on 16 vCPUs (AMD EPYC).", "r²SCAN+rVV10 elastic constants in VASP, 6 runs (99 to 102 atoms): 601 to 1,769 s each on 16 vCPUs (AMD EPYC).", "HSE06 levels in VASP, 4 runs (102 atoms): 335 to 439 s each on 16 vCPUs (AMD EPYC).", "r²SCAN optical spectrum in VASP, 4 runs (102 atoms): 791 to 1,376 s each on 16 vCPUs (AMD EPYC)."]}